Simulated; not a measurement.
{"formula": "Hg2Ni2SF6", "space_group": "Fd-3m", "property": "band gap", "method": {"name": "HSE06, without phonons or spin–orbit coupling, but for the values that name the coupling", "program": "dft", "known_error": "In our tests on 44 magnetic insulators of 3d metals, HSE06 missed the measured gap, mostly an edge of absorption, by 0.7 eV on average, and was usually too wide."}, "notes": ["Excitations within a partly filled d shell can absorb light far below this gap.", "That is with the moments along c, and is only an estimate, since a magnet's band edges may be other states in the two methods.", "The remaining notes are on the crystal's structure and ground state.", "r²SCAN+U can choose the wrong magnetic order, or give one to a crystal that really has none."], "values": {"band_gap_eV": 3.16, "gap_type": "direct", "valence_top_at": "Γ", "conduction_bottom_at": "Γ", "least_direct_gap_eV": 3.16, "band_gap_with_spin_orbit_eV": 3.13, "sizes_of_the_largest_moments_within_atomic_spheres_μB": {"Ni": 1.77}}, "structure": {"origin_choice": 2, "cell": {"a": 10.731}, "sites": [["Hg", "16c", 0, 0, 0], ["Ni", "16d", 0.5, 0.5, 0.5], ["S", "8a", 0.125, 0.125, 0.125], ["F", "48f", 0.4309, 0.125, 0.125]], "relaxed_in": "r²SCAN+U (U = 2.4 eV on Ni)", "starting_structure": "a calculated one from the Materials Project"}, "ground_state": {"method": "r²SCAN+U", "program": "dft", "energy_above_hull_meV_per_atom": 0, "band_gap_eV": 2.2, "band_gap_with_spin_orbit_eV": 2.18, "magnetic_order": "antiferromagnetic"}, "notes_on_the_results": {"notes": ["The gap with spin–orbit coupling is HSE06's, less the 0.03 eV that the coupling takes from the gap in r²SCAN+U on this structure."]}, "run_times": {"this_property": ["HSE06 single point with band energies (22 atoms, 3×3×3 k-mesh, bands at 4 k-points, spin-polarised): 81 s on 16 vCPUs (AMD EPYC)."]}}